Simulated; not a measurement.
{"formula": "Bi5CuS8", "space_group": "F-43m", "property": "effective masses", "method": {"name": "r²SCAN+rVV10 without spin–orbit coupling or phonons, as the bare bands' conductivity masses, averaged over each edge's carriers at 300 K", "program": "The DFT code and BoltzTraP2 26.3.1", "known_error": "Without spin–orbit coupling, masses in compounds of Tl, Pb, Bi, Po or At can be far off, and in our tests on two lead chalcogenides were about four times the measured ones or more."}, "notes": ["The distance to the next band is the least at one k-point, among the states within 0.1 eV of the edge.", "Spin–orbit coupling on its heavy atoms can change the masses markedly.", "Coordinates of k are in the reciprocal axes of the conventional cell.", "The remaining notes are on the crystal's structure and ground state.", "r²SCAN+rVV10 puts Cu's and Ag's filled d levels too high, so such a compound's gap is typically 0.6 to 1.1 eV too narrow, and can close.", "With spin–orbit coupling a gap in r²SCAN+rVV10 is usually too narrow, so it needn't be nearer the real one than the gap without."], "caution": "The crystal's structure or ground state is in some doubt; see the notes after the results.", "values": {"electron_mass_mₑ": 0.32, "electron_density_of_states_mass_mₑ": 0.85, "effective_density_of_conduction_states_at_300_K_per_cm3": 2e+19, "conduction_bottom_at": "L", "distance_to_the_next_conduction_band_eV": 0.41, "hole_mass_mₑ": 1.8, "hole_density_of_states_mass_mₑ": 10, "effective_density_of_valence_states_at_300_K_per_cm3": 8.3e+20, "valence_top_at": "near k = (0.52, 0.35, 0)", "distance_to_the_next_valence_band_eV": 0.15}, "structure": {"cell": {"a": 11.387}, "sites": [["Bi", "4a", 0, 0, 0], ["Bi", "16e", 0.6191, 0.6191, 0.6191], ["Cu", "4c", 0.25, 0.25, 0.25], ["S", "16e", 0.3711, 0.3711, 0.3711], ["S", "16e", 0.8657, 0.8657, 0.8657]], "relaxed_in": "r²SCAN+rVV10", "starting_structure": "a calculated one from the Alexandria database"}, "ground_state": {"method": "r²SCAN+rVV10", "program": "dft", "energy_above_hull_meV_per_atom": 91, "magnetic_order": "none"}, "notes_on_the_results": {"notes": ["The remaining notes are on the crystal's structure and ground state.", "Another structure of this formula, one from the Materials Project in space group C2, lies 80 meV per atom below the crystal."]}, "run_times": {"this_property": ["r²SCAN+rVV10 single point with band energies, 2 runs (14 atoms, 3×3×3 k-mesh): 8 s (bands at 1 k-point) and 11 s (bands at 10 k-points) on 4 vCPUs (AMD EPYC).", "r²SCAN+rVV10 single point with band energies, 5 runs (14 atoms, 3×3×3 k-mesh): from 17 s (bands at 69 k-points) to 43 s (bands at 320 k-points) on 16 vCPUs (AMD EPYC), summing to 2.3 min.", "BoltzTraP2, band interpolation and Boltzmann transport (14 atoms, 9 bands, 320 irreducible k-points): 7 s on 4 vCPUs (Intel Xeon).", "Together these used 38 vCPU-minutes."]}}